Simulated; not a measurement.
{"formula": "BaSb2O6", "space_group": "P-31m", "property": "point defect", "of": {"defect": "interstitial O"}, "method": {"name": "DD-RSH-CAM supercell at one k-point, with the atoms held where r²SCAN left them after a search in PBEsol, and corrected for its size", "program": "Our DFT code for the hybrid's energies, with VASP 6.6.1 for the search and the defect's orbitals, our DFT code for the band gap and the permittivities, and pydefect 0.10.1 for the correction", "known_error": "This sort of defect wasn't checked systematically, but donors' levels deeper than 0.1 eV were 0.4 eV from measured ones on average, and anion vacancies' 0.2 eV. Those checks against measurement, and any on this hybrid's levels in the notes, took its energies from VASP, and weren't repeated with our DFT code's, which are used here."}, "notes": ["Charges from +4 to −2 were calculated, in a supercell of 72 atoms whose images lie 10.6 Å apart. There, at one mean-value k-point, away from Γ, VASP relaxed 23 defect structures with PBEsol, and then, with r²SCAN, the best at each charge that the defect held. A relaxation stops, often at its first step in the second functional, once it is predicted to gain under 4 meV more in the first or 8 meV in the second, and that gain is counted. One that runs out of steps may have up to 50 meV left. The size correction (after Kumagai and Oba) uses a static permittivity of 7.7 to 10.1 by axis.", "Each charge's spin was chosen at a k-point that splits degenerate levels, and in PBEsol unless another came close there, so a higher one may be the true one. Only its likeliest places were calculated, so a lower one may have been missed. Only the nearest neighbours are listed, so longer bonds may be left out.", "In our tests on nine oxides of Zn, Cd or main-group metals, DD-RSH-CAM's gap was always wider than the measured one, by 0.7 eV on average. So this gap may be too wide, and levels may lie nearer one edge or both than is given.", "The remaining notes are on the crystal's structure and ground state.", "The gap in r²SCAN is typically 20 to 30% too narrow, by our tests."], "caution": "Some of these results are doubtful; see the notes after them.", "values": {"host_band_gap_eV": 6.8, "stable_charges": null, "transition_levels": [{"charges": "+3/+1", "above_valence_band_eV": null, "below_conduction_band_eV": null}, {"charges": "+1/0", "above_valence_band_eV": 3.17, "below_conduction_band_eV": 3.63}, {"charges": "0/-2", "above_valence_band_eV": 5.48, "below_conduction_band_eV": 1.31}]}, "structure": {"cell": {"a": 5.323, "c": 5.808}, "sites": [["Ba", "1a", 0, 0, 0], ["Sb", "2d", "1/3", "2/3", 0.5], ["O", "6k", 0.3851, 0, 0.6928]], "relaxed_in": "r²SCAN", "starting_structure": "a measured one from the Crystallography Open Database"}, "ground_state": {"method": "r²SCAN", "program": "our DFT code", "energy_above_hull_meV_per_atom": 0, "magnetic_order": "none"}, "notes_on_the_results": {"notes": ["VASP then ran DD-RSH-CAM on seven of the defect's structures and on the perfect cell, with the atoms held. Those are the states that were stable in r²SCAN or might become so, and the hybrid hasn't tested any other charge. The valence-band top is the perfect cell's highest level, moved by r²SCAN's step from its k-point to the true top, and the gap of 6.8 eV is DD-RSH-CAM's by our DFT code. These values leave out spin–orbit coupling, which hardly changes the ground state's gap. DD-RSH-CAM's share of exact exchange falls from 100% at short range to 31% at long range, which is the inverse of the crystal's electronic permittivity, and is half way between at 0.3 Å. Our DFT code then ran each of VASP's DD-RSH-CAM supercells again, with its own PAW files, starting from VASP's spins, and sought no other spin. The hybrid's energies and forces, the potentials for its size corrections and the perfect cell's levels are all our DFT code's. VASP's runs give only the shapes and heights of the defect's orbitals, which decide whether a state counts, and the atoms' shares of the spin.", "The study in r²SCAN has these doubts. The closed shell at a charge of +2 came out unstable beside a stable open one, from whose structure it wasn't started. So a lower form or spin of it may have been missed, and its energy and levels aren't settled. The hybrid ran only on its structures, so a level beside a charge of +2 isn't settled here either.", "As the Fermi level rises through the gap, the defect's charge seems to go from +3 to +1, then 0, then −2. (+3/+1) isn't settled, and came out 2.07 eV above the valence-band top and 4.73 eV below the conduction-band bottom. It takes more than one electron at once (negative U), and there the charge +2 lies 0.99 eV higher. (+1/0) lies 3.17 eV above the valence-band top and 3.63 eV below the conduction-band bottom. (0/−2) lies 5.48 eV above the valence-band top and 1.31 eV below the conduction-band bottom. It takes more than one electron at once (negative U), and there the charge −1 lies 0.38 eV higher.", "At a charge of −2, it has 2 Sb at 2.07 Å, 3 O at 2.37 to 2.51 Å and 2 Ba at 2.79 to 2.86 Å, and one O atom has moved 0.9 Å away from it. At a charge of 0, it has 1 O at 1.47 Å, and one O atom has moved 0.9 Å away from it. At a charge of +1, with one unpaired electron and 95% of the atoms' spin on two O, it has 1 O at 1.35 Å, and one O atom has moved 0.9 Å off its site. At a charge of +3, with one unpaired electron and 94% of the atoms' spin on two O, it has 2 O at 1.29 to 1.44 Å, and one O atom has moved 1.4 Å towards it.", "At a charge of +3, DD-RSH-CAM leaves a force of 4.1 eV/Å, net of any in the perfect cell, on an atom, so that state might gain up to some tenths of an eV by relaxing.", "The remaining notes are on the crystal's structure and ground state.", "Learned potentials relaxed some other structures of this formula and put them higher, and DFT didn't calculate them, so one may still be lower."]}, "run_times": {"this_property": ["Our DFT code, r²SCAN DFPT permittivity and Born charges with their ground state (9 atoms, 81 k-points, further k-points of its own for the field's response): 17 s on 4 vCPUs (AMD EPYC).", "Our DFT code, RPA@r²SCAN dielectric matrix at one q-point with its ground state (9 atoms, 3 k-points, 1,279 empty bands, 150 eV screening cutoff): 12 s on 16 vCPUs (AMD EPYC).", "Our DFT code, DD-RSH-CAM single point (9 atoms, 4×4×4 k-mesh): 19 s on 16 vCPUs (AMD EPYC).", "Our DFT code, DD-RSH-CAM's screened stand-in single point with band energies (9 atoms, 4×4×4 k-mesh, bands at 2 k-points): 26 s on 16 vCPUs (AMD EPYC).", "Our DFT code, r²SCAN single point (9 atoms, 81 k-points): 6 s on 4 vCPUs (AMD EPYC).", "Our DFT code, HSE06 single point with band energies (9 atoms, 4×4×4 k-mesh, bands at 2 k-points): 26 s on 16 vCPUs (AMD EPYC).", "Our DFT code, r²SCAN single point with band energies (9 atoms, 180 k-points, bands at 4 k-points): 10 s on 4 vCPUs (AMD EPYC).", "Our DFT code, r²SCAN DFPT Γ-point phonons, permittivity and Born charges with their ground state (9 atoms, 81 k-points, further k-points of its own for the field's response): 18 s on 16 vCPUs (AMD EPYC).", "pydefect, finite-size charge corrections, 36 runs: 2 to 4 s each on 4 vCPUs (AMD EPYC), summing to 1.7 min.", "Our DFT code, DD-RSH-CAM single point of a supercell, 8 runs (1 k-point): from 3.5 min (73 atoms) to 9.1 min (73 atoms, spin-polarised) on 4 vCPUs (Intel Xeon), summing to 46 min.", "Its runs, timed or not, include those on the perfect crystal, and the semilocal search for the defect's structures."]}}